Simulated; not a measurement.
{"formula": "Ca2Zn7F18", "space_group": "P-1", "property": "refractive index and optical absorption", "method": {"name": "r²SCAN by independent particles, moved to HSE06's gap, without excitons, local fields, phonons or spin–orbit coupling", "program": "dft", "known_error": "In our tests on 54 crystals with direct gaps over 1.2 eV, it missed the refractive index measured below the gap by 3% on average, while Abbe numbers were about a quarter too high, and absorption near the edge was often only half the measured."}, "notes": ["The onsets rest on HSE06's gap, which is too narrow in such halides, and leave out excitons, which lower a real edge and so take back part of that error. In our tests on five, that gap lay from 1.5 eV under the measured edge of absorption to 0.3 above it.", "The remaining notes are on the crystal's structure and ground state.", "The gap of a halide in r²SCAN is typically 25 to 35% too narrow, by our tests."], "structure": {"cell": {"a": 6.643, "b": 7.16, "c": 7.447, "alpha": 92.78, "beta": 96.27, "gamma": 112.72}, "sites": [["Ca", "2i", 0.3408, 0.7614, 0.1357], ["Zn", "1a", 0, 0, 0], ["Zn", "2i", 0.1992, 0.3765, 0.7249], ["Zn", "2i", 0.205, 0.8619, 0.6663], ["Zn", "2i", 0.3818, 0.2947, 0.3711], ["F", "2i", 0.027, 0.2653, 0.9229], ["F", "2i", 0.0754, 0.1341, 0.2616], ["F", "2i", 0.105, 0.7522, 0.4151], ["F", "2i", 0.2019, 0.6428, 0.8272], ["F", "2i", 0.3042, 0.165, 0.619], ["F", "2i", 0.3114, 0.5161, 0.503], ["F", "2i", 0.3123, 0.0368, 0.951], ["F", "2i", 0.4597, 0.4955, 0.1791], ["F", "2i", 0.4712, 0.0694, 0.3131]], "relaxed_in": "r²SCAN", "starting_structure": "a guess, made by putting other elements into another crystal's structure, and relaxing or resizing it with learned potentials"}, "values": {"refractive_index_at_long_wavelengths": 1.49, "electronic_permittivity": 2.23, "refractive_index_at_589_nm": 1.5, "refractive_index_at_589_nm_by_polarisation": {"at 26° from c": 1.5, "at 41° from b": 1.5, "at 18° from a": 1.51}, "birefringence_at_long_wavelengths": 0.01, "birefringence_at_589_nm": 0.01, "abbe_number": 90, "onset_of_direct_absorption_at_1_per_μm_eV": 7.43, "onset_above_band_gap_eV": 0.75, "onset_of_direct_absorption_at_10_per_μm_eV": 8.26, "direct_absorption_at_589_nm_per_μm": 0, "efficiency_of_an_ideal_solar_cell_0.5_μm_thick_by_direct_absorption_percent": 0.0}, "ground_state": {"method": "r²SCAN", "program": "dft", "energy_above_hull_meV_per_atom": 61, "magnetic_order": "none"}, "notes_on_the_results": {"notes": ["Every transition is moved up by 1.80 eV, which makes the least direct gap 6.71 eV, as in HSE06. The band gap in HSE06 is 6.68 eV, and without phonons nothing is absorbed between the two.", "The transition across r²SCAN's least direct gap, at Γ, is forbidden or nearly so: its Kane energy 2|p|²/m is under 0.01 eV. The first transition at that point whose mean Kane energy is 1 eV or more lies 0.97 eV higher.", "Direct absorption that is under 1 per μm, but can still matter in a thick piece, begins at the least direct gap of 6.71 eV.", "Some polarisation reaches 1 per μm at 7.34 eV, and at 7.51 eV all of them do, a spread of 0.16 eV. The first polarisation lies at 24° from c and the last at 28° from b, 88° apart."]}, "run_times": {"this_property": ["HSE06 single point with band energies (27 atoms, 3×3×3 k-mesh, bands at 7 k-points): 35 s on 16 vCPUs (AMD EPYC).", "r²SCAN single point with independent-particle optics (27 atoms, 60 k-points, 199 bands, k·p interpolation between the k-points): 40 s on 16 vCPUs (AMD EPYC).", "r²SCAN single point with independent-particle optics (27 atoms, 60 k-points, 1 k-point for the optics, 58 empty bands): 19 s on 16 vCPUs (AMD EPYC).", "Together these used 25 vCPU-minutes."]}}